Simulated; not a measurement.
{"formula": "BaCrNiAs2", "space_group": "I-4m2", "property": "magnetic moments under pressure", "method": {"name": "r²SCAN, from cells of slightly less and more volume with the shape and atoms relaxed, at 0 K", "program": "dft", "known_error": "In our tests of r²SCAN on three strongly magnetic metals, the net moment's fall with pressure was within 12% of the measured one in two of them, but three times too small in YFe₂, and in 29 crystals whose d ln m/d ln V was 1 or more, another meta-GGA found no magnetic order in half, and typically differed by a factor of two in the rest."}, "notes": ["The remaining notes are on the crystal's structure and ground state.", "r²SCAN can give a metal moments that are too large, or that the real one lacks, and can choose the wrong order."], "values": {"log_moment_slope_with_log_volume": 1.04, "hydrostatic_bulk_modulus_GPa": 64.6}, "structure": {"cell": {"a": 3.993, "c": 13.225}, "sites": [["Ba", "2a", 0, 0, 0], ["Cr", "2c", 0, 0.5, 0.25], ["Ni", "2d", 0, 0.5, 0.75], ["As", "4e", 0, 0, 0.3542]], "relaxed_in": "r²SCAN", "starting_structure": "a guess, made by putting other elements into another crystal's structure, and relaxing or resizing it with learned potentials"}, "ground_state": {"method": "r²SCAN", "program": "dft", "energy_above_hull_meV_per_atom": 0, "magnetic_order": "ferrimagnetic"}, "notes_on_the_results": {"notes": ["With 2% less and more volume (steps of 0.02 in ln V), and the shape and atoms relaxed, in the same magnetic order, the pressure changes by +1.35 and −1.23 GPa, which is a bulk modulus of 64.6 GPa. Each 1% of volume changes a by 0.31% and c by 0.39%.", "The integral of the spin density's size, which is 0.89 μB per atom, changes by −2.10% when squeezed and by +2.06% when stretched, so d ln m/d ln V is 1.04. The net moment doesn't change."]}, "run_times": {"this_property": ["r²SCAN relaxation in a fixed cell, 5 runs (5 atoms, 972 k-points, spin-polarised): from 16 s (1 step) to 27 s (3 steps) on 16 vCPUs (Intel Xeon), summing to 1.9 min."]}}